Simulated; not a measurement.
{"formula": "Hf2Co2Ir2GaAl", "space_group": "P-4m2", "property": "surface energy and work function", "of": {"face": "(0 0 1)", "termination": "half a plane of HfGa, with CoIr at 1.56 Å beneath it as cut"}, "method": {"name": "r²SCAN on a slab", "program": "dft", "known_error": "In our r²SCAN tests on four faces of Fe and Ni, work functions were 0.25 to 1.0 eV too low, and Fe's mean surface energy matched measurement; other magnets' are untested."}, "notes": ["The slab was started in the crystal's magnetic order, and no other was tried at the face.", "The surface stress is rough: in our test on one face of a metal, it went from 0.8 to 1.9 N/m with the mesh and the thickness.", "The moments are sizes, for each element's outermost atoms, however deep those lie. Each is within a sphere whose radius is about 0.4 of its atom's shortest bond, so a change in that bond at the face changes the value by that alone.", "The cut leaves half of one plane on each side, and a face that ends in a whole plane can have very different values.", "The cut breaks 15.7 Hf–Ga (3.10 Å), 10.4 Co–Ga (2.68 Å), 10.4 Co–Ir (3.12 Å), 10.4 Hf–Co (2.68 Å), 10.4 Hf–Ir (2.69 Å), 10.4 Ir–Ga (2.69 Å) and 5.2 Hf–Al (3.10 Å) bonds per nm², for the two new faces together.", "The slab is bare and stoichiometric. A learned potential (PET-OMat) chose its cut and starting positions, from which r²SCAN relaxed it. A reconstruction may have been missed, and no other thickness was tried.", "The values leave out spin–orbit coupling.", "The remaining notes are on the crystal's structure and ground state.", "r²SCAN can give a metal moments that are too large, or that the real one lacks, and can choose the wrong order."], "structure": {"cell": {"a": 4.378, "c": 6.197}, "sites": [["Hf", "1a", 0, 0, 0], ["Hf", "1c", 0.5, 0.5, 0.5], ["Co", "2g", 0, 0.5, 0.2505], ["Ir", "2g", 0, 0.5, 0.7469], ["Ga", "1b", 0.5, 0.5, 0], ["Al", "1d", 0, 0, 0.5]], "relaxed_in": "r²SCAN", "starting_structure": "a calculated one from the Open Quantum Materials Database", "slab": {"atoms": 32, "thickness_A": 12.4, "surface_cell": {"a": 6.19, "b": 6.19, "gamma": 90.0}}}, "values": {"surface_energy_J_per_m2": 2.73, "work_function_eV": 3.43, "tensile_surface_stress_averaged_over_directions_N_per_m": 3.2, "outer_atoms_move_out_from_slab_middle_A": {"Hf": -0.2, "Ga": -0.19}, "moment_within_spheres_of_topmost_atoms_μB": {"Co": 1.58}, "their_moment_within_spheres_in_the_crystal_μB": {"Co": 1.45}}, "ground_state": {"method": "r²SCAN", "program": "dft", "energy_above_hull_meV_per_atom": 0, "magnetic_order": "antiferromagnetic"}, "notes_on_the_results": {"notes": ["Another cut of this face gives 2.56 J/m², as the mean of its two sides.", "Another cut of this face gives 2.63 J/m², as the mean of its two sides."]}, "run_times": {"this_property": ["The learned potential PET-OMat, first guess at the structure, which DFT may not use (8 atoms): 10 s on 4 vCPUs (AMD EPYC).", "The learned potential PET-OMat, screening and relaxations of candidate slabs, 4 runs (at most 96 atoms): from 17 s (1 face) to 2.6 min (13 faces) on 16 vCPUs (AMD EPYC), summing to 4.2 min.", "r²SCAN relaxation in a fixed cell, 6 runs (spin-polarised, cell with vacuum): from 99 s (24 atoms, 45 k-points, 6 steps) to 6.3 min (24 atoms, 54 k-points, 5 steps) on 16 vCPUs, summing to 21 min.", "r²SCAN single point, 10 runs (spin-polarised): from 76 s (8 atoms, 1,755 k-points) to 5.1 min (24 atoms, 104 k-points, cell with vacuum) on 16 vCPUs, summing to 28 min.", "Together these used 14 vCPU-hours.", "These runs were for 6 cuts of its faces together."]}}